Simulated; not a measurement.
{"formula": "Cr2O3", "space_group": "R-3c", "property": "relaxed structure and ground state", "method": {"name": "r²SCAN", "program": "VASP 6.6.1", "in_general": "The crystal is relaxed with density functional theory in VASP, a plane-wave PAW code, using r²SCAN, a meta-GGA functional, with spin. DFT starts from a learned potential's guess (PET-MAD or PET-OMat) where that lies near the starting structure, and from the starting structure too where the guess goes far. A few collinear magnetic orders are tried wherever a moment survives, and the relaxation keeps the starting symmetry unless such an order lowers it. All this is at 0 K, for perfectly ordered crystals, without zero-point energy, spin–orbit coupling, a Hubbard U or long-range dispersion forces. VASP gives the energies, forces and stresses, and our own optimiser moves the atoms and the cell, with the stress corrected for the finite cutoff."}, "values": {"volume_Å3_per_atom": 9.64, "density_g_per_cm3": 5.24, "formation_energy_eV_per_atom": -2.453, "cohesive_energy_eV_per_atom": 5.52, "band_gap_eV": 2.61, "least_direct_gap_eV": 2.66, "magnetic_order": "antiferromagnetic", "net_spin_moment_μB_per_formula_unit": 0.0, "largest_atomic_spin_moment_μB": 2.35}, "structure": {"cell": {"a": 4.947, "c": 13.645}, "sites": [["Cr", "12c", 0, 0, 0.1531], ["O", "18e", 0.3072, 0, 0.25]], "relaxed_in": "r²SCAN", "starting_structure": "a measured one from the Crystallography Open Database", "before_relaxation": {"space_group": "R-3c", "cell": {"a": 4.957, "c": 13.592}, "sites": [["Cr", "12c", 0, 0, 0.1525], ["O", "18e", 0.3057, 0, 0.25]]}}, "measured": ["Measured at an unlisted temperature: a = 4.957 Å and c = 13.592 Å (Sawada, Materials Research Bulletin, 1994; COD 9015000). The relaxed volume is the same. In the measured cell, the relaxed fractional coordinates put every atom within 0.01 Å of its measured place."], "notes_on_the_results": {"notes": ["Relaxed Cr₂O₃: space group R-3c, 10 atoms in the primitive cell, 9.64 Å³ per atom, 5.24 g/cm³", "Neighbours: Cr has 6 O (3 at 1.96 and 3 at 2.01 Å) [CrO₆ octahedron, angles 82 to 98°]. O has 4 Cr (2 at 1.96 and 2 at 2.01 Å). The shortest Cr–Cr distance is 2.65 Å.", "Formation energy: −2.453 eV per atom, from antiferromagnetic bcc Cr (space group Im-3m) and O₂ molecules.", "Cohesive energy: 5.52 eV per atom, from free atoms. The elements' own are Cr 3.47, O 2.81.", "Magnetism: antiferromagnetic, with no net moment. Spins are opposed in all of the Cr–Cr pairs at 2.65 Å and in all at 2.88 Å. The spins form alternating (012) layers, 1.4 to 2.2 Å apart. The moments within atomic spheres, whose radii are about 0.4 of each atom's shortest bond and so grow with it, are Cr ±2.35 μB.", "This is the lowest state found from 12 collinear starts. On the structure relaxed from parallel spins, rougher runs with fewer k-points give the states these energies in meV per Cr, by the share of Cr–Cr pairs that are opposed: this order (all at 2.70 Å, all at 2.92 Å and none at 3.66 Å), −58; all at 2.70 Å, 2/3 at 2.92 Å and 1/3 at 3.66 Å, −39; all at 2.70 Å, half at 2.92 Å and half at 3.66 Å, −30; none at 2.70 Å, all at 2.92 Å and all at 3.66 Å, −25; parallel, 0. With each relaxed and with the full k-points, this state lies 73 meV per Cr below parallel spins. The list leaves out further states, from −21 up.", "Band gap (r²SCAN): 2.61 eV, indirect, from a point near k = (0.2, 0.2, 0) to a point near k = (0, 0.37, 0.67). The least direct gap is 2.66 eV, at a point near k = (0, 0.39, 0.77). Here k is in the reciprocal axes of the conventional cell."]}, "run_times": {"this_calculation": ["VASP, r²SCAN single point, 15 runs: from 62 s (10 atoms, 4×4×4 k-mesh, light settings) to 8.2 min (20 atoms, 32 k-points, spin-polarised, light settings) on 4 vCPUs (AMD EPYC), summing to 53 min.", "The learned potential PET-OMat, finite-difference Hessian to precondition DFT's relaxation, 3 runs: from 7 s to 10 s (both of those: 10 atoms) on 4 vCPUs (AMD EPYC), summing to 26 s.", "VASP, r²SCAN relaxation, 2 runs (10 atoms, 4×4×4 k-mesh, spin-polarised, 3 steps): 4.0 to 6.6 min each on 4 vCPUs (AMD EPYC).", "VASP, r²SCAN relaxation (20 atoms, 24 k-points, spin-polarised, 3 steps): 6.0 min on 16 vCPUs (AMD EPYC).", "VASP, r²SCAN single point with band energies (10 atoms, 6×6×6 k-mesh, bands at 135 k-points, spin-polarised): 3.7 min on 16 vCPUs (AMD EPYC).", "Together these used 6.8 vCPU-hours."]}}